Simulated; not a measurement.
{"formula": "Cu3Ta7O19", "space_group": "P6_3/m", "property": "Raman spectrum", "method": {"name": "harmonic modes at Γ, from force constants, Born charges and Raman tensors by perturbation theory in r²SCAN, with Placzek's formula for a powder's areas at 532 nm and 300 K, off resonance", "program": "The DFT code, with our own scripts for the modes, their symmetries and their areas", "known_error": "In our tests on 40 insulators, half of 110 measured Raman lines were met within 1.4%, and nine in ten within 7%; the line of largest area was the one that is measured strongest in 8 of 10 crystals (whose spectra we took from memory), and no efficiency was set against a measured one."}, "notes": ["Strongest means of largest area. Widths aren't calculated, and a narrow line may stand taller.", "Only a few kinds of bond are examined in naming a mode's motion, so it may also stretch others.", "The values leave out spin–orbit coupling.", "The remaining notes are on the crystal's structure and ground state.", "r²SCAN binds monovalent Cu in oxides too weakly against divalent Cu and the metal, by about 0.1 eV for each Cu atom in our test against measurement. So it makes Cu₂O unstable against CuO and Cu, though the real one is stable.", "r²SCAN puts Cu's and Ag's filled d levels too high, so such a compound's gap is typically 0.8 to 1.5 eV too narrow, and can close."], "caution": "Some of these results are doubtful; see the notes after them.", "values": {"lines_allowed_by_symmetry": 38, "strongest_line_cm-1": 597, "strongest_line_percent_of_area": 37, "strongest_line_efficiency_1e-9_per_cm_per_sr": 1300, "total_efficiency_1e-9_per_cm_per_sr": 3500, "lines": [{"frequency_cm-1": 44, "symmetry": "E2g", "area_percent_of_strongest": null, "kinetic_energy_and_motion": "Ta 87%"}, {"frequency_cm-1": 55, "symmetry": "E1g", "area_percent_of_strongest": 5, "kinetic_energy_and_motion": "Ta 93%"}, {"frequency_cm-1": 120, "symmetry": "E1g", "area_percent_of_strongest": 3, "kinetic_energy_and_motion": "Ta 97%"}, {"frequency_cm-1": 147, "symmetry": "Ag", "area_percent_of_strongest": 3, "kinetic_energy_and_motion": "Ta 70%, O 30%"}, {"frequency_cm-1": 154, "symmetry": "E2g", "area_percent_of_strongest": 18, "kinetic_energy_and_motion": "O 54%, Ta 46%"}, {"frequency_cm-1": 163, "symmetry": "Ag", "area_percent_of_strongest": 6, "kinetic_energy_and_motion": "Ta 54%, O 46%"}, {"frequency_cm-1": 165, "symmetry": "E1g", "area_percent_of_strongest": "<1", "kinetic_energy_and_motion": "Ta 63%, O 37%"}, {"frequency_cm-1": 174, "symmetry": "E2g", "area_percent_of_strongest": 9, "kinetic_energy_and_motion": "O 72%, Ta 28%"}, {"frequency_cm-1": 184, "symmetry": "Ag", "area_percent_of_strongest": "<1", "kinetic_energy_and_motion": "O 92%"}, {"frequency_cm-1": 201, "symmetry": "Ag", "area_percent_of_strongest": 4, "kinetic_energy_and_motion": "O 68%, Ta 32%"}, {"frequency_cm-1": 225, "symmetry": "E2g", "area_percent_of_strongest": "<1", "kinetic_energy_and_motion": "Ta 52%, O 48%"}, {"frequency_cm-1": 230, "symmetry": "Ag", "area_percent_of_strongest": "<1", "kinetic_energy_and_motion": "Ta 61%, O 39%"}, {"frequency_cm-1": 237, "symmetry": "E1g", "area_percent_of_strongest": "<1", "kinetic_energy_and_motion": "O 97%"}, {"frequency_cm-1": 260, "symmetry": "E2g", "area_percent_of_strongest": 3, "kinetic_energy_and_motion": "Ta 52%, O 48%"}, {"frequency_cm-1": 285, "symmetry": "E1g", "area_percent_of_strongest": "<1", "kinetic_energy_and_motion": "O 70%, Ta 30%"}, {"frequency_cm-1": 296, "symmetry": "Ag", "area_percent_of_strongest": 3, "kinetic_energy_and_motion": "O 62%, Ta 38%"}, {"frequency_cm-1": 302, "symmetry": "E2g", "area_percent_of_strongest": 6, "kinetic_energy_and_motion": "O 95%"}, {"frequency_cm-1": 312, "symmetry": "E1g", "area_percent_of_strongest": 4, "kinetic_energy_and_motion": "O 92%"}, {"frequency_cm-1": 312, "symmetry": "E2g", "area_percent_of_strongest": 4, "kinetic_energy_and_motion": "O 82%, Ta 18%"}, {"frequency_cm-1": 341, "symmetry": "Ag", "area_percent_of_strongest": 1, "kinetic_energy_and_motion": "O 96%"}, {"frequency_cm-1": 352, "symmetry": "E2g", "area_percent_of_strongest": 1, "kinetic_energy_and_motion": "O 92%"}, {"frequency_cm-1": 397, "symmetry": "Ag", "area_percent_of_strongest": 3, "kinetic_energy_and_motion": "O 98%"}, {"frequency_cm-1": 422, "symmetry": "Ag", "area_percent_of_strongest": 25, "kinetic_energy_and_motion": "O 75%, Ta 25%"}, {"frequency_cm-1": 468, "symmetry": "Ag", "area_percent_of_strongest": "<1", "kinetic_energy_and_motion": "O 95%"}, {"frequency_cm-1": 471, "symmetry": "E1g", "area_percent_of_strongest": 2, "kinetic_energy_and_motion": "O 97%; stretches Ta–O"}, {"frequency_cm-1": 483, "symmetry": "E2g", "area_percent_of_strongest": "<1", "kinetic_energy_and_motion": "O 98%; stretches Ta–O"}, {"frequency_cm-1": 508, "symmetry": "E1g", "area_percent_of_strongest": 6, "kinetic_energy_and_motion": "O 99%; stretches Ta–O"}, {"frequency_cm-1": 519, "symmetry": "E2g", "area_percent_of_strongest": 1, "kinetic_energy_and_motion": "O 100%; stretches Cu–O"}, {"frequency_cm-1": 536, "symmetry": "E1g", "area_percent_of_strongest": 4, "kinetic_energy_and_motion": "O 100%; stretches Ta–O"}, {"frequency_cm-1": 568, "symmetry": "E2g", "area_percent_of_strongest": 3, "kinetic_energy_and_motion": "O 100%; stretches Ta–O"}, {"frequency_cm-1": 597, "symmetry": "Ag", "area_percent_of_strongest": 100, "kinetic_energy_and_motion": "O 99%; stretches Cu–O and Ta–O"}, {"frequency_cm-1": 626, "symmetry": "Ag", "area_percent_of_strongest": 5, "kinetic_energy_and_motion": "O 100%; stretches Ta–O"}, {"frequency_cm-1": 660, "symmetry": "E1g", "area_percent_of_strongest": "<1", "kinetic_energy_and_motion": "O 99%; stretches Ta–O"}, {"frequency_cm-1": 685, "symmetry": "E2g", "area_percent_of_strongest": 4, "kinetic_energy_and_motion": "O 99%; stretches Ta–O"}, {"frequency_cm-1": 707, "symmetry": "E1g", "area_percent_of_strongest": "<1", "kinetic_energy_and_motion": "O 99%; stretches Ta–O"}, {"frequency_cm-1": 775, "symmetry": "Ag", "area_percent_of_strongest": 40, "kinetic_energy_and_motion": "O 98%; stretches Ta–O"}, {"frequency_cm-1": 877, "symmetry": "E2g", "area_percent_of_strongest": 4, "kinetic_energy_and_motion": "O 100%; stretches Ta–O"}, {"frequency_cm-1": 917, "symmetry": "E1g", "area_percent_of_strongest": "<1", "kinetic_energy_and_motion": "O 100%; stretches Ta–O"}], "optical_modes_by_where_symmetry_allows_them": {"Raman": "13Ag + 12E1g + 13E2g", "infrared": "15Au + 16E1u", "neither Raman nor infrared": "12Bg + 17Bu + 16E2u"}, "mean_electronic_permittivity": 6.07}, "structure": {"cell": {"a": 6.229, "c": 20.213}, "sites": [["Cu", "6g", 0.5, 0, 0], ["Ta", "2b", 0, 0, 0], ["Ta", "12i", 0.0295, 0.3354, 0.1566], ["O", "4e", 0, 0, 0.1623], ["O", "4f", "1/3", "2/3", 0.1376], ["O", "6h", 0.0749, 0.362, 0.25], ["O", "12i", 0.029, 0.2773, 0.0563], ["O", "12i", 0.0855, 0.4196, 0.6543]], "relaxed_in": "r²SCAN", "starting_structure": "a calculated one from the Materials Project"}, "ground_state": {"method": "r²SCAN", "program": "dft", "energy_above_hull_meV_per_atom": 20, "magnetic_order": "none"}, "notes_on_the_results": {"notes": ["Its lines under 50 cm⁻¹ aren't counted among the strongest, in the shares or in the efficiencies. They lie close to the laser's own line, and their areas go nearly as the inverse square of an unsure frequency. As calculated, and in percent of the strongest line above 50 cm⁻¹, the area is under 1 at 44 cm⁻¹.", "In the vibration at 597 cm⁻¹, with the largest move of an atom taken as 0.1 Å, the first-order changes of length include +0.10 Å for Cu–O (1.87 Å long) and −0.04 to +0.04 Å for Ta–O (1.90 to 2.06 Å long, and changing most at 2.06).", "For the three strongest lines above 50 cm⁻¹, the sites with at least 15% of the kinetic energy are: O4 (84%) in the Ag line at 597 cm⁻¹; O4 (98%) in the Ag line at 775 cm⁻¹; O5 (30%), Ta2 (25%), O2 (23%) and O1 (19%) in the Ag line at 422 cm⁻¹. An element's sites are numbered in the structure's order.", "With a least direct gap of only 1.54 eV in r²SCAN, the Raman strengths are rough, and in our test a gap of 1.2 eV gave ZnO the wrong strongest line. They grow fast as a gap narrows, so any error in the gap shows in them, and a laser of 2.33 eV that is near the real gap, or above it, gives other strengths, by resonance.", "The lowest frequency is too near zero to tell whether the crystal would distort, since for such a vibration a real one under 20 cm⁻¹ can't be told from an imaginary one.", "Its harmonic spectrum, by frozen waves, has a mode of 27i cm⁻¹ at K, so the crystal may distort at 0 K, and all of this is for the undistorted structure."]}, "run_times": {"this_property": ["r²SCAN DFPT Γ-point phonons, permittivity and Born charges with their ground state (58 atoms, 50 k-points, further k-points of its own for the field's response): 13 min on 16 vCPUs (AMD EPYC).", "r²SCAN DFPT Γ-point phonons with their ground state (58 atoms, 147 k-points): 24 min on 16 vCPUs (AMD EPYC).", "r²SCAN DFPT Raman tensors and χ⁽²⁾ with their ground state (58 atoms, 32 k-points, 50-point k-mesh for the density and further k-points of its own for the field's response): 24 min on 16 vCPUs (Intel Xeon).", "Together these used 16 vCPU-hours."]}}